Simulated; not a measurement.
{"formula": "InGa7O12", "space_group": "P-1", "property": "Raman spectrum", "method": {"name": "harmonic modes at Γ, from force constants, Born charges and Raman tensors by perturbation theory in r²SCAN, with Placzek's formula for a powder's areas at 532 nm and 300 K, off resonance", "program": "The DFT code, with our own scripts for the modes, their symmetries and their areas", "known_error": "In our tests on 40 insulators, half of 110 measured Raman lines were met within 1.4%, and nine in ten within 7%; the line of largest area was the one that is measured strongest in 8 of 10 crystals (whose spectra we took from memory), and no efficiency was set against a measured one."}, "notes": ["Strongest means of largest area. Widths aren't calculated, and a narrow line may stand taller.", "Only a few kinds of bond are examined in naming a mode's motion, so it may also stretch others.", "The remaining notes are on the crystal's structure and ground state.", "The gap in r²SCAN is typically 20 to 30% too narrow, by our tests."], "caution": "Some of these results are doubtful; see the notes after them.", "structure": {"cell": {"a": 7.648, "b": 7.747, "c": 8.508, "alpha": 72.23, "beta": 75.52, "gamma": 67.08}, "sites": [["In", "2i", 0.0227, 0.2895, 0.2882], ["Ga", "2i", 0.0923, 0.0959, 0.7071], ["Ga", "2i", 0.1645, 0.6662, 0.0469], ["Ga", "2i", 0.2274, 0.4593, 0.4589], ["Ga", "2i", 0.2801, 0.0402, 0.0355], ["Ga", "2i", 0.3498, 0.8414, 0.4509], ["Ga", "2i", 0.4175, 0.4071, 0.7948], ["Ga", "2i", 0.4774, 0.2107, 0.2099], ["O", "2i", 0.0352, 0.3173, 0.536], ["O", "2i", 0.0561, 0.2724, 0.0384], ["O", "2i", 0.1259, 0.8711, 0.1334], ["O", "2i", 0.1369, 0.8988, 0.6093], ["O", "2i", 0.2163, 0.4606, 0.6877], ["O", "2i", 0.2259, 0.4456, 0.2201], ["O", "2i", 0.3023, 0.0197, 0.8104], ["O", "2i", 0.3021, 0.0537, 0.2687], ["O", "2i", 0.3708, 0.6182, 0.8786], ["O", "2i", 0.3724, 0.6361, 0.3702], ["O", "2i", 0.4452, 0.2248, 0.4411], ["O", "2i", 0.4649, 0.1912, 0.973]], "relaxed_in": "r²SCAN", "starting_structure": "an ordered model of a disordered alloy, made by putting other elements into a structure from the Materials Project or the Crystallography Open Database and relaxing it with the learned potential PET-OMat"}, "values": {"lines_allowed_by_symmetry": 60, "strongest_line_cm-1": 191, "strongest_line_percent_of_area": 18, "strongest_line_efficiency_1e-9_per_cm_per_sr": 27, "total_efficiency_1e-9_per_cm_per_sr": 150, "lines": [{"frequency_cm-1": 90, "symmetry": "Ag", "area_percent_of_strongest": 14, "kinetic_energy_and_motion": "In 52%, Ga 39%"}, {"frequency_cm-1": 110, "symmetry": "Ag", "area_percent_of_strongest": 1, "kinetic_energy_and_motion": "Ga 82%, O 15%"}, {"frequency_cm-1": 120, "symmetry": "Ag", "area_percent_of_strongest": 10, "kinetic_energy_and_motion": "Ga 47%, In 44%"}, {"frequency_cm-1": 125, "symmetry": "Ag", "area_percent_of_strongest": 1, "kinetic_energy_and_motion": "Ga 67%, In 20%"}, {"frequency_cm-1": 132, "symmetry": "Ag", "area_percent_of_strongest": 7, "kinetic_energy_and_motion": "Ga 50%, In 40%"}, {"frequency_cm-1": 135, "symmetry": "Ag", "area_percent_of_strongest": 7, "kinetic_energy_and_motion": "Ga 73%"}, {"frequency_cm-1": 145, "symmetry": "Ag", "area_percent_of_strongest": 6, "kinetic_energy_and_motion": "Ga 83%"}, {"frequency_cm-1": 151, "symmetry": "Ag", "area_percent_of_strongest": 3, "kinetic_energy_and_motion": "Ga 64%, O 34%"}, {"frequency_cm-1": 154, "symmetry": "Ag", "area_percent_of_strongest": 8, "kinetic_energy_and_motion": "Ga 77%, O 15%"}, {"frequency_cm-1": 159, "symmetry": "Ag", "area_percent_of_strongest": 7, "kinetic_energy_and_motion": "Ga 83%"}, {"frequency_cm-1": 169, "symmetry": "Ag", "area_percent_of_strongest": 3, "kinetic_energy_and_motion": "Ga 89%"}, {"frequency_cm-1": 171, "symmetry": "Ag", "area_percent_of_strongest": 4, "kinetic_energy_and_motion": "Ga 77%"}, {"frequency_cm-1": 180, "symmetry": "Ag", "area_percent_of_strongest": 2, "kinetic_energy_and_motion": "Ga 79%, O 21%"}, {"frequency_cm-1": 191, "symmetry": "Ag", "area_percent_of_strongest": 100, "kinetic_energy_and_motion": "O 47%, Ga 47%"}, {"frequency_cm-1": 194, "symmetry": "Ag", "area_percent_of_strongest": 24, "kinetic_energy_and_motion": "Ga 73%, O 25%"}, {"frequency_cm-1": 205, "symmetry": "Ag", "area_percent_of_strongest": 3, "kinetic_energy_and_motion": "Ga 84%"}, {"frequency_cm-1": 209, "symmetry": "Ag", "area_percent_of_strongest": "<1", "kinetic_energy_and_motion": "Ga 73%, O 20%"}, {"frequency_cm-1": 235, "symmetry": "Ag", "area_percent_of_strongest": "<1", "kinetic_energy_and_motion": "Ga 67%, O 26%"}, {"frequency_cm-1": 247, "symmetry": "Ag", "area_percent_of_strongest": "<1", "kinetic_energy_and_motion": "Ga 79%, O 18%"}, {"frequency_cm-1": 260, "symmetry": "Ag", "area_percent_of_strongest": "<1", "kinetic_energy_and_motion": "Ga 53%, O 39%"}, {"frequency_cm-1": 264, "symmetry": "Ag", "area_percent_of_strongest": "<1", "kinetic_energy_and_motion": "O 60%, Ga 38%"}, {"frequency_cm-1": 278, "symmetry": "Ag", "area_percent_of_strongest": "<1", "kinetic_energy_and_motion": "Ga 73%, O 26%"}, {"frequency_cm-1": 292, "symmetry": "Ag", "area_percent_of_strongest": "<1", "kinetic_energy_and_motion": "Ga 56%, O 40%"}, {"frequency_cm-1": 298, "symmetry": "Ag", "area_percent_of_strongest": 3, "kinetic_energy_and_motion": "Ga 51%, O 46%"}, {"frequency_cm-1": 302, "symmetry": "Ag", "area_percent_of_strongest": 12, "kinetic_energy_and_motion": "O 50%, Ga 39%"}, {"frequency_cm-1": 319, "symmetry": "Ag", "area_percent_of_strongest": 3, "kinetic_energy_and_motion": "O 76%, Ga 24%"}, {"frequency_cm-1": 323, "symmetry": "Ag", "area_percent_of_strongest": 15, "kinetic_energy_and_motion": "O 73%, Ga 26%"}, {"frequency_cm-1": 324, "symmetry": "Ag", "area_percent_of_strongest": "<1", "kinetic_energy_and_motion": "O 50%, Ga 50%"}, {"frequency_cm-1": 336, "symmetry": "Ag", "area_percent_of_strongest": 18, "kinetic_energy_and_motion": "O 62%, Ga 34%"}, {"frequency_cm-1": 345, "symmetry": "Ag", "area_percent_of_strongest": 13, "kinetic_energy_and_motion": "O 84%, Ga 15%"}, {"frequency_cm-1": 350, "symmetry": "Ag", "area_percent_of_strongest": 29, "kinetic_energy_and_motion": "O 69%, Ga 25%"}, {"frequency_cm-1": 358, "symmetry": "Ag", "area_percent_of_strongest": 3, "kinetic_energy_and_motion": "Ga 53%, O 38%"}, {"frequency_cm-1": 381, "symmetry": "Ag", "area_percent_of_strongest": "<1", "kinetic_energy_and_motion": "O 82%, Ga 17%; stretches Ga–O"}, {"frequency_cm-1": 398, "symmetry": "Ag", "area_percent_of_strongest": 40, "kinetic_energy_and_motion": "O 84%, Ga 15%"}, {"frequency_cm-1": 399, "symmetry": "Ag", "area_percent_of_strongest": 3, "kinetic_energy_and_motion": "O 87%"}, {"frequency_cm-1": 404, "symmetry": "Ag", "area_percent_of_strongest": 3, "kinetic_energy_and_motion": "O 92%"}, {"frequency_cm-1": 432, "symmetry": "Ag", "area_percent_of_strongest": "<1", "kinetic_energy_and_motion": "O 96%"}, {"frequency_cm-1": 446, "symmetry": "Ag", "area_percent_of_strongest": 2, "kinetic_energy_and_motion": "O 94%; stretches Ga–O"}, {"frequency_cm-1": 454, "symmetry": "Ag", "area_percent_of_strongest": 33, "kinetic_energy_and_motion": "O 88%"}, {"frequency_cm-1": 464, "symmetry": "Ag", "area_percent_of_strongest": 2, "kinetic_energy_and_motion": "O 93%"}, {"frequency_cm-1": 477, "symmetry": "Ag", "area_percent_of_strongest": 8, "kinetic_energy_and_motion": "O 89%; stretches Ga–O"}, {"frequency_cm-1": 503, "symmetry": "Ag", "area_percent_of_strongest": 10, "kinetic_energy_and_motion": "O 90%; stretches Ga–O"}, {"frequency_cm-1": 546, "symmetry": "Ag", "area_percent_of_strongest": "<1", "kinetic_energy_and_motion": "O 94%; stretches Ga–O"}, {"frequency_cm-1": 568, "symmetry": "Ag", "area_percent_of_strongest": 5, "kinetic_energy_and_motion": "O 94%; stretches Ga–O"}, {"frequency_cm-1": 579, "symmetry": "Ag", "area_percent_of_strongest": "<1", "kinetic_energy_and_motion": "O 93%; stretches Ga–O"}, {"frequency_cm-1": 598, "symmetry": "Ag", "area_percent_of_strongest": 13, "kinetic_energy_and_motion": "O 89%; stretches Ga–O"}, {"frequency_cm-1": 603, "symmetry": "Ag", "area_percent_of_strongest": 4, "kinetic_energy_and_motion": "O 89%; stretches Ga–O"}, {"frequency_cm-1": 608, "symmetry": "Ag", "area_percent_of_strongest": 2, "kinetic_energy_and_motion": "O 90%; stretches Ga–O"}, {"frequency_cm-1": 616, "symmetry": "Ag", "area_percent_of_strongest": 16, "kinetic_energy_and_motion": "O 89%; stretches Ga–O"}, {"frequency_cm-1": 634, "symmetry": "Ag", "area_percent_of_strongest": 14, "kinetic_energy_and_motion": "O 86%; stretches Ga–O"}, {"frequency_cm-1": 648, "symmetry": "Ag", "area_percent_of_strongest": 14, "kinetic_energy_and_motion": "O 91%; stretches Ga–O"}, {"frequency_cm-1": 649, "symmetry": "Ag", "area_percent_of_strongest": 1, "kinetic_energy_and_motion": "O 93%; stretches Ga–O"}, {"frequency_cm-1": 662, "symmetry": "Ag", "area_percent_of_strongest": 1, "kinetic_energy_and_motion": "O 94%; stretches Ga–O"}, {"frequency_cm-1": 668, "symmetry": "Ag", "area_percent_of_strongest": "<1", "kinetic_energy_and_motion": "O 92%; stretches Ga–O"}, {"frequency_cm-1": 687, "symmetry": "Ag", "area_percent_of_strongest": 2, "kinetic_energy_and_motion": "O 93%; stretches Ga–O"}, {"frequency_cm-1": 716, "symmetry": "Ag", "area_percent_of_strongest": 3, "kinetic_energy_and_motion": "O 95%; stretches Ga–O"}, {"frequency_cm-1": 723, "symmetry": "Ag", "area_percent_of_strongest": "<1", "kinetic_energy_and_motion": "O 92%; stretches Ga–O"}, {"frequency_cm-1": 734, "symmetry": "Ag", "area_percent_of_strongest": 3, "kinetic_energy_and_motion": "O 97%; stretches Ga–O"}, {"frequency_cm-1": 752, "symmetry": "Ag", "area_percent_of_strongest": 43, "kinetic_energy_and_motion": "O 95%; stretches Ga–O"}, {"frequency_cm-1": 760, "symmetry": "Ag", "area_percent_of_strongest": 20, "kinetic_energy_and_motion": "O 93%; stretches Ga–O"}], "optical_modes_by_where_symmetry_allows_them": {"Raman": "60Ag", "infrared": "57Au"}, "mean_electronic_permittivity": 3.81}, "ground_state": {"method": "r²SCAN", "program": "dft", "energy_above_hull_meV_per_atom": 7, "magnetic_order": "none"}, "notes_on_the_results": {"notes": ["In the vibration at 191 cm⁻¹, with the largest move of an atom taken as 0.1 Å, the first-order changes of length include −0.02 to +0.03 Å for Ga–O (1.83 to 2.09 Å long, and changing most at 2.08) and −0.01 to +0.02 Å for In–O (2.10 to 2.21 Å long, and changing most at 2.11).", "For the three strongest lines, the sites with at least 15% of the kinetic energy are: none in the Ag line at 191 cm⁻¹; O5 (34%) and O1 (22%) in the Ag line at 752 cm⁻¹; O10 (16%) and O3 (15%) in the Ag line at 398 cm⁻¹. An element's sites are numbered in the structure's order.", "With a least direct gap of only 2.81 eV in r²SCAN, the Raman strengths are rough, and in our test a gap of 1.2 eV gave ZnO the wrong strongest line. They grow fast as a gap narrows, so any error in the gap shows in them, and a laser of 2.33 eV that is near the real gap, or above it, gives other strengths, by resonance.", "A separate calculation of its harmonic spectrum, by frozen waves, found no imaginary mode at its own wavevectors."]}, "run_times": {"this_property": ["r²SCAN DFPT Γ-point phonons, permittivity and Born charges with their ground state (40 atoms, 48 k-points, further k-points of its own for the field's response): 7.9 min on 16 vCPUs (AMD EPYC).", "r²SCAN DFPT Raman tensors and χ⁽²⁾ with their ground state (40 atoms, 3×3×3 k-mesh, 100-point k-mesh for the density and further k-points of its own for the field's response): 20 min on 16 vCPUs (AMD EPYC).", "Together these used 7.5 vCPU-hours."]}}